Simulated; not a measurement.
{"formula": "ZrTe2Br5", "space_group": "C2/m", "property": "refractive index and optical absorption", "method": {"name": "r²SCAN+rVV10 by independent particles, moved to HSE06's gap, without excitons, local fields, phonons or spin–orbit coupling", "program": "dft", "known_error": "In our tests on three crystals of molecules or rare-gas atoms the refractive index was 6 to 9% too high, partly because their relaxed cells are denser than the measured ones."}, "notes": ["If p, d or f levels of Te form a band edge, spin–orbit coupling mixes them, which can brighten a weak or forbidden transition, though not one that parity forbids, and can shrink the spread between polarisations.", "The onsets rest on HSE06's gap, which is too narrow in such crystals, and leave out excitons, which lower a real edge and so take back much of that error, or reverse it. In our two tests, that gap lay 0.3 and 0.4 eV above the measured edge of absorption.", "Coordinates of k are in the reciprocal axes of the conventional cell."], "caution": "Some of these results are doubtful; see the notes after them.", "structure": {"cell": {"a": 13.268, "b": 11.34, "c": 9.547, "beta": 130.52}, "sites": [["Zr", "4g", 0, 0.1857, 0], ["Te", "4h", 0, 0.3335, 0.5], ["Te", "4i", 0.4337, 0, 0.6316], ["Br", "4i", 0.1652, 0, 0.0809], ["Br", "8j", 0.091, 0.164, 0.3385], ["Br", "8j", 0.1807, 0.3313, 0.0997]], "relaxed_in": "r²SCAN+rVV10", "starting_structure": "a calculated one from the Materials Project"}, "values": {"refractive_index_at_long_wavelengths": 2.55, "electronic_permittivity": 6.51, "refractive_index_at_589_nm": 1.98, "refractive_index_at_589_nm_by_polarisation": {"along b": 1.76, "at 6° from a": 1.7, "nearly perpendicular to the ab plane": 2.46}, "birefringence_at_long_wavelengths": 0.577, "birefringence_at_589_nm": 0.759, "abbe_number": null, "onset_of_direct_absorption_at_1_per_μm_eV": 1.54, "onset_above_band_gap_eV": 0.16, "onset_of_direct_absorption_at_10_per_μm_eV": 1.64, "direct_absorption_at_589_nm_per_μm": 11, "efficiency_of_an_ideal_solar_cell_0.5_μm_thick_by_direct_absorption_percent": 27.1}, "ground_state": {"method": "r²SCAN+rVV10", "program": "dft", "energy_above_hull_meV_per_atom": 3, "magnetic_order": "none"}, "notes_on_the_results": {"notes": ["Every transition is moved up by 0.34 eV, which makes the least direct gap 1.54 eV, as in HSE06. The band gap in HSE06 is 1.38 eV, and without phonons nothing is absorbed between the two.", "The transition across r²SCAN+rVV10's least direct gap, at the zone-boundary point k = (1, 0, −0.5), is weak: its Kane energy 2|p|²/m is 0.55 eV, as a mean over polarisations. The first transition at that point whose mean Kane energy is 1 eV or more lies 1.56 eV higher.", "Some polarisation reaches 1 per μm at 1.54 eV, and at 1.71 eV all of them do, a spread of 0.18 eV. The first polarisation lies at 6° from c and the last at 57° from a, 79° apart.", "Up to 9 eV, the mean ε₂, smoothed by 0.1 eV, has 5 peaks, of which the lowest in energy and the most prominent are 6.7 at 1.8 eV, 7.0 at 4.1 eV, 3.7 at 6.3 eV and 3.9 at 7.6 eV.", "Light of 589 nm lies above the direct gap, so the index there is the real part of a complex one, which we haven't tested and which can change fast with the wavelength. The mean index rises by 0.0993 from 656 to 486 nm, for an Abbe number of 9.8, which doesn't count, since the crystal absorbs at or near those wavelengths.", "Sunlight (AM1.5G) offers 33.6 mA/cm² above the band gap of 1.38 eV, of which a film 500 nm thick on a mirror, with no reflection at its front, absorbs 27.3 by direct transitions. With only the radiative loss of a perfect absorber with that gap, a film's efficiency would be 27.1%.", "Spin–orbit coupling, which is left out, widens the band gap by 0.06 eV, but hardly changes the least direct one.", "The remaining notes are on the crystal's structure and ground state.", "In our tests on crystals of molecules, so narrow a gap in r²SCAN+rVV10 was typically 25 to 40% narrower than HSE06's."]}, "run_times": {"this_property": ["HSE06 single point with band energies (16 atoms, 3×3×3 k-mesh, bands at 6 k-points): 22 s on 32 vCPUs (AMD EPYC).", "r²SCAN+rVV10 single point with independent-particle optics (16 atoms, 36 k-points, 183 bands, k·p interpolation between the k-points): 2.2 min on 4 vCPUs (AMD EPYC).", "r²SCAN+rVV10 single point with independent-particle optics (16 atoms, 36 k-points, 1 k-point for the optics, 37 empty bands): 68 s on 4 vCPUs (AMD EPYC).", "Together these used 25 vCPU-minutes."]}}